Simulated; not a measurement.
{"formula": "ScPd5S", "space_group": "P4/mmm", "property": "plasma frequency and Fermi velocity", "method": {"name": "r²SCAN", "program": "The DFT code and BoltzTraP2 26.3.1", "known_error": "In our tests on 28 metals, its plasma frequencies missed the measured ones by 13% in the median and were mostly too high, most of all in the magnets Fe and FeSn, at 1.7 and 2.6 times the measured."}, "notes": ["BoltzTraP2 interpolated the bands from 450 irreducible k-points. The sums over the Fermi surface are at 300 K, without spin–orbit coupling. The plasma frequency is Drude's, unscreened. All electrons are taken to have one mean free path λ, which isn't calculated. Correlations that make electrons heavier are left out."], "structure": {"cell": {"a": 3.989, "c": 6.898}, "sites": [["Sc", "1a", 0, 0, 0], ["Pd", "1c", 0.5, 0.5, 0], ["Pd", "4i", 0, 0.5, 0.2862], ["S", "1d", 0.5, 0.5, 0.5]], "relaxed_in": "r²SCAN", "starting_structure": "a calculated one, made by putting other elements into a structure from the Materials Project or the Crystallography Open Database and relaxing it with the learned potential PET-OMat"}, "values": {"plasma_frequency_eV": 2.81, "rms_fermi_velocity_1e5_m_per_s": 2.82, "resistivity_times_mean_free_path_1e-16_ohm_m2": 20.5, "lowest_plasma_frequency_eV": 2.66, "highest_plasma_frequency_eV": 3.08, "resistivity_times_mean_free_path_along_best_axis_1e-16_ohm_m2": 20.1, "resistivity_times_mean_free_path_along_worst_axis_1e-16_ohm_m2": 21.5}, "ground_state": {"method": "r²SCAN", "program": "dft", "energy_above_hull_meV_per_atom": 71, "magnetic_order": "none"}, "notes_on_the_results": {"notes": ["The plasma frequency is 2.66 eV in the ab plane and 3.08 along c, with a root mean square of 2.81. On their own k-mesh, these sums have 0.60 states per eV and atom at the Fermi level.", "The resistivity times λ is 20.1 × 10⁻¹⁶ Ω m² in the ab plane and 21.5 along c, with a harmonic mean of 20.5."]}, "run_times": {"this_property": ["r²SCAN single point with band energies, 2 runs (7 atoms, 384 k-points): 13 s (bands at 75 k-points) and 16 s (bands at 192 k-points) on 4 vCPUs (AMD EPYC).", "r²SCAN single point with band energies, 3 runs (7 atoms, 384 k-points): from 9 s to 10 s (both of those: bands at 320 k-points) on 16 vCPUs (AMD EPYC), summing to 28 s.", "BoltzTraP2, band interpolation and Boltzmann transport, 3 runs (7 atoms, 4 bands): from 3 s (75 irreducible k-points) to 6 s (192 irreducible k-points) on 4 vCPUs (Intel Xeon), summing to 13 s.", "Together these used 10 vCPU-minutes."]}}